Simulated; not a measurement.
{"formula": "VO2", "space_group": "C2/c", "property": "Bader charges", "method": {"name": "r²SCAN+U (U = 1 eV on V), with Bader's analysis of the density", "program": "our DFT code", "known_error": "In our tests on over 100 crystals, our DFT code's and VASP's mean charges of an element differed by 0.01 e in the median, and by about 0.3 e at most, in perchlorates, where our DFT code's match a calculation with all the electrons."}, "notes": ["Sites are numbered by element in the order of the structure's list, and are given only where an element's atoms differ by 0.05 e or more.", "A Bader charge is not an oxidation state: in a salt it's usually smaller, and in an alloy it also counts how the atoms share the space.", "Our own script averages the atoms' charges, and gives any maximum of the density on a bond between two like atoms of a non-metal or metalloid to those atoms.", "The remaining notes are on the crystal's structure and ground state.", "r²SCAN+U can choose the wrong magnetic order, or give one to a crystal that really has none.", "A U can give moments to a compound with one d electron that really has none, as it does the metal SrVO₃, and VO₂, whose ions really pair."], "caution": "The crystal's structure or ground state is in some doubt; see the notes after the results.", "values": {"mean_charges_e": {"V": 2.21, "O": -1.11}, "charges_of_unlike_sites_e": {"V1": 2.27, "V2": 2.18}, "mean_basin_volumes_Å3": {"V": 7.0, "O": 13.5}}, "structure": {"cell": {"a": 5.517, "b": 8.229, "c": 8.998, "beta": 94.74}, "sites": [["V", "4e", 0, 0.2476, 0.25], ["V", "8f", 0.2442, 0.0624, 0.485], ["O", "8f", 0.0698, 0.0801, 0.1107], ["O", "8f", 0.0889, 0.4232, 0.1098], ["O", "8f", 0.2085, 0.2397, 0.6355]], "relaxed_in": "r²SCAN+U (U = 1 eV on V)", "starting_structure": "a calculated one from the Alexandria database"}, "ground_state": {"method": "r²SCAN+U", "program": "our DFT code", "energy_above_hull_meV_per_atom": 66, "magnetic_order": "ferromagnetic"}, "notes_on_the_results": {"notes": ["The remaining notes are on the crystal's structure and ground state.", "The crystal's relaxation began in space group P1 with 18 atoms in the primitive cell, and ended within 0.03 Å of the higher symmetry of space group C2/c.", "The crystal lies 66 meV per atom above another structure of this formula, one from our own calculations in space group P2_1/c.", "Another structure of this formula, a measured one (COD 3000344) in space group P2_1/c, lies 57 meV per atom below the crystal."]}, "run_times": {"this_property": ["Our DFT code, r²SCAN+U single point with Bader charges (18 atoms, 180 k-points, spin-polarised): 31 s on 16 vCPUs (AMD EPYC)."]}}